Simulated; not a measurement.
{"formula": "Ag4CuF5", "space_group": "I4/m", "property": "electric field gradients and quadrupole couplings", "method": {"name": "r²SCAN", "program": "dft", "known_error": "In our tests on 74 crystals, none a known magnet or with a U, 83 quadrupole couplings lay typically 10% from the measured ones, but small ones can be far off, and in four salts with nearly degenerate d orbitals Fe's Mössbauer splittings were mostly 1.6 to 3 times too large."}, "notes": ["The gradients are for atoms at rest. Vzz is the tensor's principal value of largest size. A coupling is the size of eQVzz/h, for the isotope's tabulated quadrupole moment Q (Stone, IAEA, INDC(NDS)-0833, 2021). A site's number counts its element's sites in the structure's order.", "The gradients are those of the magnetic state, whose order, uneven filling of the orbitals or slight distortion can give a site a gradient or an asymmetry that the structure's symmetry forbids. Where it makes a site's atoms differ, the largest is given. An NQR line leaves out the hyperfine field of that order, which would split it.", "The remaining notes are on the crystal's structure and ground state.", "Without a U, r²SCAN can turn an insulating oxide or halide with moments into a metal.", "r²SCAN can give a metal moments that are too large, or that the real one lacks, and can choose the wrong order."], "caution": "Some of these results are doubtful; see the notes after them.", "values": {"sites": {"Ag": {"Vzz_1e21_V_per_m2": 4.41, "asymmetry": 0.73}, "Cu": {"Vzz_1e21_V_per_m2": 25.1, "asymmetry": 0.01, "Vzz_axis": "along c (towards a neighbouring F)", "isotope": "63Cu", "quadrupole_coupling_size_MHz": 133, "highest_NQR_line_MHz": 66.7}, "F1": {"Vzz_1e21_V_per_m2": 16.9, "asymmetry": 0.0}, "F2": {"Vzz_1e21_V_per_m2": 3.13, "asymmetry": 0.35}}}, "structure": {"cell": {"a": 8.689, "c": 3.716}, "sites": [["Ag", "8h", 0.1419, 0.4046, 0], ["Cu", "2a", 0, 0, 0], ["F", "2b", 0, 0, 0.5], ["F", "8h", 0.1342, 0.8039, 0]], "relaxed_in": "r²SCAN", "starting_structure": "a calculated one from the Open Quantum Materials Database"}, "ground_state": {"method": "r²SCAN", "program": "dft", "energy_above_hull_meV_per_atom": 13, "magnetic_order": "antiferromagnetic"}, "notes_on_the_results": {"notes": ["By Löwdin's projections, Cu's d orbitals hold 9.14 electrons, and dxy + dx²−y² − (dxz + dyz)/2 − dz² is +0.71, with z along the axis of Vzz. These counts move charge from anions to cations, so they compare only between sites with like neighbours, and to about 0.03 electron. A positive imbalance makes Vzz more positive, but uneven p orbitals, which aren't counted, often outweigh it.", "At Ag, F1 and F2, a coarser mesh of k-points may change the gradient by up to a quarter, or by 0.04 × 10²¹ V/m² where it is small."]}, "run_times": {"this_property": ["r²SCAN single point with electric field gradients, 2 runs (20 atoms, spin-polarised): 61 s (336 k-points) and 1.9 min (700 k-points) on 16 vCPUs (AMD EPYC).", "r²SCAN single point (20 atoms, 324 k-points, spin-polarised): 69 s on 16 vCPUs (AMD EPYC).", "Together these used 65 vCPU-minutes."]}}